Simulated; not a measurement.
{"formula": "Sn5W8O22", "space_group": "P6_3/m", "property": "relaxed structure and formation energy", "method": {"name": "r²SCAN", "program": "our DFT code", "known_error": "On oxides and halides in our tests, it missed measured formation enthalpies by 0.07 eV per atom and volumes by 1% on average. Its competing phases and elements may have used any of our builds. Put on one zero, their energies agreed within 0.13 meV per atom in nine of ten, but about one magnetic run in fifty ended in another state."}, "notes": ["A learned potential took the relaxation's first steps, and DFT finished it. No distortion of lower symmetry was looked for, except any that an order of spins or orbitals brings, so the crystal may be unstable against one.", "The values with spin–orbit coupling rest on a further run, with no atom moved. All the others leave it out. In our tests on six compounds, our DFT code and VASP differed by 0.01 eV per atom on average in the coupling's effect on the formation energy.", "The hull is built from a list of measured and predicted phases of these elements, in the same method. Most of those were relaxed by a learned potential and then loosely by DFT, which in a few left the potential's cell as it was.", "In our tests the cohesive energies of 22 transition metals missed by 0.4 eV per atom on average, and a compound carries its elements' errors in proportion.", "A label such as Sn1 counts that element's sites, in the structure's order.", "The formation energy is relative to grey Sn, bcc W and O₂ molecules.", "Our list of phases has no other structure of this formula, so none was compared.", "The gap in r²SCAN is typically 20 to 30% too narrow, by our tests."], "values": {"formation_energy_eV_per_atom": -1.969, "energy_above_hull_meV_per_atom": 6, "cohesive_energy_eV_per_atom": 6.04, "band_gap_eV": 1.72, "gap_is_direct": false, "least_direct_gap_eV": 1.81, "density_g_per_cm3": 8.31, "volume_Å3_per_atom": 13.79, "magnetic_order": "none", "formation_energy_with_spin_orbit_eV_per_atom": -1.953, "band_gap_with_spin_orbit_eV": 1.65, "least_direct_gap_with_spin_orbit_eV": 1.69, "dimensions_of_bonding": 3, "is_polar": false, "nearest_neighbours_Å": {"W–O": 1.81, "Sn–O": 2.11}, "neighbours": {"Sn1": "3 O at 2.16 Å [SnO₃ trigonal pyramid]", "Sn2": "4 O (1 at 2.11, 1 at 2.13 and 2 at 2.44 Å, the nearest two 96° apart) [SnO₄, all to one side, with angles of 78, 86, 96 and 154°]", "W1": "6 O (3 at 1.81 and 3 at 2.07 Å) [WO₆ octahedron, uneven bonds, angles 74 to 100°]", "W2": "5 O at 1.96 to 2.07 Å and 4 W (2 at 2.68 and 2 at 2.72 Å) [WO₅ square pyramid]", "O1": "3 Sn at 2.11 Å", "O2 and O5": "2 W at 2.00 to 2.07 Å and 1 Sn at 2.13 to 2.16 Å", "O3": "2 W at 1.96 and 1.99 Å (86° apart) and 1 Sn at 2.44 Å", "O4": "2 W at 1.81 and 2.07 Å (140° apart)"}, "shortest_distances_of_other_pairs_Å": {"Sn–W": 3.52, "Sn–Sn": 3.65}, "lowest_mixture_of_other_formulas": [{"formula": "W17O47", "space_group": "P2/m", "share_of_atoms": 0.563, "formation_energy_eV_per_atom": -2.307, "structure_is_from": "the Materials Project"}, {"formula": "W18O49", "space_group": "P2/m", "share_of_atoms": 0.294, "formation_energy_eV_per_atom": -2.3, "structure_is_from": "the Materials Project"}, {"formula": "Sn", "share_of_atoms": 0.143}], "energy_above_that_mixture_meV_per_atom": 6}, "structure": {"cell": {"a": 7.735, "c": 18.634}, "sites": [["Sn", "4f", "1/3", "2/3", 0.0681], ["Sn", "6h", 0.1153, 0.3109, 0.25], ["W", "4f", "1/3", "2/3", 0.6702], ["W", "12i", 0.0561, 0.2225, 0.5599], ["O", "2a", 0, 0, 0.25], ["O", "6h", 0.4656, 0.1657, 0.25], ["O", "12i", 0.0563, 0.2334, 0.1224], ["O", "12i", 0.1219, 0.465, 0.6246], ["O", "12i", 0.1336, 0.72, 0.0029]], "relaxed_in": "r²SCAN", "before_relaxation": {"source": "a calculated one from the Open Quantum Materials Database", "space_group": "P6_3/m", "cell": {"a": 7.665, "c": 18.626}, "sites": [["Sn", "4f", "1/3", "2/3", 0.0733], ["Sn", "6h", 0.1281, 0.3178, 0.25], ["W", "4f", "1/3", "2/3", 0.6708], ["W", "12i", 0.0568, 0.2255, 0.5601], ["O", "2a", 0, 0, 0.25], ["O", "6h", 0.4608, 0.1633, 0.25], ["O", "12i", 0.0581, 0.239, 0.1233], ["O", "12i", 0.1121, 0.4668, 0.6251], ["O", "12i", 0.1337, 0.7155, 0.0027]]}}, "notes_on_the_results": {"notes": ["Through its 3 O, Sn1 shares corners with 6 W. Through its 4 O, Sn2 shares corners with 2 Sn (Sn–O–Sn 120°) and 6 W. Through its 6 O, W1 shares a face with 1 W, and corners with 3 Sn and 3 W (W–O–W 140°). Through its 5 O, W2 shares corners with 4 Sn and 5 W (W–O–W 85 to 140°).", "The relaxed crystal is itself among the listed phases, one from the Materials Project, and the Materials Project or the COD lists a sample in its space group.", "No moments survive from a start with parallel spins.", "The band gap is indirect, from M to K. At their nearest, the two edges' k-points lie 0.27 Å⁻¹ apart. The least direct gap lies at M."]}, "run_times": {"relaxation_and_ground_state": ["The learned potential PET-MAD, first guess at the structure, which DFT may not use (70 atoms): 16 s on 4 vCPUs (AMD EPYC).", "Our DFT code, r²SCAN single point, 3 runs (70 atoms): from 28 s (18 k-points) to 52 s (18 k-points, spin-polarised) on 4 vCPUs, summing to 2.1 min.", "Our DFT code, r²SCAN relaxation (70 atoms, 18 k-points, 8 steps): 62 s on 4 vCPUs (Intel Xeon 6975P-C).", "Our DFT code, r²SCAN single point with band energies (70 atoms, 18 k-points, bands at 40 k-points): 4 s on one H100 GPU.", "Our DFT code, r²SCAN single point with band energies (70 atoms, 18 k-points, bands at 27 k-points): 95 s on 4 vCPUs (Intel Xeon 6975P-C).", "Our DFT code, r²SCAN+SOC single point with band energies (70 atoms, 18 k-points, bands at 9 k-points): 55 s on 16 vCPUs (AMD EPYC).", "Together these used 35 vCPU-minutes and 4 s of an H100."]}}